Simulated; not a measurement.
{"material": "amorphous Si₀.₈Sc₀.₂O₁.₉ on 4H-SiC", "family": "amorphous insulators on GaN and silicon carbide", "design": {"channel": "4H-SiC", "host": "Si", "guest": "Sc", "share": 0.2, "nitrogen": 0}, "what": "one periodic stack of amorphous Si₀.₈Sc₀.₂O₁.₉ and 4H-SiC(0001), with two interfaces", "formula": "Sc8C120H24O88Si152", "method": "Quenched from the melt with the learned potential PET-MAD, and partly relaxed in r²SCAN with the channel's inner planes held. The barriers use this stack's line-up, HSE06 edges for the channel, and dielectric-dependent PBE0 edges for the vibrating glass. The channel is two mirrored halves, whose backs are capped with hydrogen and face each other across a gap.", "check_against_measurements": {"summary": "Barriers for holes were compared with 18 photoemission values from three groups, mostly of simple oxides on GaN. A change of insulator within one group's values was 0.63 eV off, against 1.03 eV for predicting no change, but among the metal oxides alone it was hardly better than predicting no change. Barriers for electrons failed the same check (1.6 eV off, no better than no change), and oxynitrides, the interface's own dipole and the other properties are unchecked.", "properties": {"barrier for holes": {"bar": "missed, with an error in a change of 0.63 eV, where 0.5 was allowed and predicting no change gives 1.03", "least_change_taken_as_resolved": "0.65 eV"}}, "failed": {"barrier for electrons": "an error in a change of 1.63 eV, against a bar of 0.50 and 1.60 for predicting no change"}}, "known_limit": "Against 12 measured cases on GaN and SiC, ten of this method's conduction edges were within about 0.8 eV, as often high as low. MgO's was about 3 eV too low, and that of an oxide of Al and Ti 1.5 eV too high. So a change in the barrier for electrons between insulators was no better than predicting none.", "caveats": ["By our own rule, a cell is partly crystallised if its cations' strongest Bragg peak is over half a perfect crystal's. Glassy ones have 0.15 to 0.4 of it, and some lie between.", "The hybrid's gaps of these glasses can miss those of real films by about 2 eV either way. Silica's is 9.9 eV against a measured 8.9 (Afanas'ev and Stesmans, 2000), and MgO's barriers on GaN are 2.3 eV for holes and 0.1 for electrons, against a measured 1.2 and 2.8 (Supardan and colleagues, 2019)."], "against_photoemission": "This very pair wasn't compared. In the check's SiO₂ on 4H-SiC, the insulator's conduction edge over the channel's valence edge is 0.13 eV above one group's measured value, and the barrier for holes is 0.88 eV above one group's measured value. This design may miss by another amount.", "quench_ps": 13.8, "partly_crystallised": false, "strongest_bragg_peak_of_the_cations": 0.189, "barriers_ev": {"electrons": 4.089, "holes": 1.827}, "r2scan_gap_at_one_k_point_ev": 0.043, "largest_force_left_ev_angstrom": 0.099, "structure_from_learned_potential": {"lattice_angstrom": [[9.228, 5.328, 0.0], [-9.228, 5.328, 0.0], [0.0, 0.0, 47.423]], "sites_fractional": [["Si", 0.9902, 0.4954, 0.5789], ["Si", 0.1655, 0.8351, 0.5712], ["Si", 0.0022, 0.0068, 0.5788], ["Si", 0.1677, 0.3344, 0.5764], ["Si", 0.3296, 0.6659, 0.5787], ["Si", 0.3321, 0.1686, 0.5762], ["Si", 0.4947, 0.5006, 0.5784], ["Si", 0.6599, 0.8324, 0.5794], ["Si", 0.5006, 0.0035, 0.5826], ["Si", 0.661, 0.3379, 0.578], ["Si", 0.8279, 0.6687, 0.5781], ["Si", 0.8343, 0.1705, 0.5794], ["C", 0.1602, 0.6647, 0.5658], ["C", 0.3339, 0.0011, 0.5651], ["C", 0.1649, 0.1674, 0.5632], ["C", 0.3305, 0.5015, 0.5638], ["C", 0.4958, 0.8354, 0.566], ["C", 0.4963, 0.3346, 0.5639], ["C", 0.6628, 0.6676, 0.5649], ["C", 0.8318, 0.001, 0.5666], ["C", 0.6664, 0.17, 0.5665], ["C", 0.8303, 0.5029, 0.5648], ["C", 0.9982, 0.8369, 0.5656], ["C", 0.9998, 0.3351, 0.5649], ["Si", 0.1655, 0.6655, 0.5245], ["Si", 0.3346, 0.0005, 0.5244], ["Si", 0.1662, 0.1671, 0.5241], ["Si", 0.3333, 0.5004, 0.5246], ["Si", 0.4998, 0.8341, 0.5258], ["Si", 0.4995, 0.334, 0.5245], ["Si", 0.6653, 0.6665, 0.5251], ["Si", 0.8328, 0.0004, 0.5256], ["Si", 0.6666, 0.1668, 0.5259], ["Si", 0.8324, 0.5, 0.5249], ["Si", 0.9992, 0.8342, 0.5244], ["Si", 0.9996, 0.3335, 0.5249], ["C", 0.1667, 0.5, 0.5116], ["C", 0.3333, 0.8333, 0.5116], ["C", 0.1667, 1.0, 0.5116], ["C", 0.3333, 0.3333, 0.5116], ["C", 0.5, 0.6667, 0.5116], ["C", 0.5, 0.1667, 0.5116], ["C", 0.6667, 0.5, 0.5116], ["C", 0.8333, 0.8333, 0.5116], ["C", 0.6667, 1.0, 0.5116], ["C", 0.8333, 0.3333, 0.5116], ["C", 0.0, 0.6667, 0.5116], ["C", 0.0, 0.1667, 0.5116], ["Si", 0.1667, 0.5, 0.4717], ["Si", 0.3333, 0.8333, 0.4717], ["Si", 0.1667, 1.0, 0.4717], ["Si", 0.3333, 0.3333, 0.4717], ["Si", 0.5, 0.6667, 0.4717], ["Si", 0.5, 0.1667, 0.4717], ["Si", 0.6667, 0.5, 0.4717], ["Si", 0.8333, 0.8333, 0.4717], ["Si", 0.6667, 1.0, 0.4717], ["Si", 0.8333, 0.3333, 0.4717], ["Si", 0.0, 0.6667, 0.4717], ["Si", 0.0, 0.1667, 0.4717], ["C", 0.1667, 0.6667, 0.4584], ["C", 0.3333, 0.0, 0.4584], ["C", 0.1667, 0.1667, 0.4584], ["C", 0.3333, 0.5, 0.4584], ["C", 0.5, 0.8333, 0.4584], ["C", 0.5, 0.3333, 0.4584], ["C", 0.6667, 0.6667, 0.4584], ["C", 0.8333, 0.0, 0.4584], ["C", 0.6667, 0.1667, 0.4584], ["C", 0.8333, 0.5, 0.4584], ["C", 0.0, 0.8333, 0.4584], ["C", 0.0, 0.3333, 0.4584], ["Si", 0.1667, 0.6667, 0.4186], ["Si", 0.3333, 0.0, 0.4186], ["Si", 0.1667, 0.1667, 0.4186], ["Si", 0.3333, 0.5, 0.4186], ["Si", 0.5, 0.8333, 0.4186], ["Si", 0.5, 0.3333, 0.4186], ["Si", 0.6667, 0.6667, 0.4186], ["Si", 0.8333, 0.0, 0.4186], ["Si", 0.6667, 0.1667, 0.4186], ["Si", 0.8333, 0.5, 0.4186], ["Si", 0.0, 0.8333, 0.4186], ["Si", 0.0, 0.3333, 0.4186], ["C", 1.0, 0.5, 0.4054], ["C", 0.1667, 0.8333, 0.4054], ["C", 0.0, 0.0, 0.4054], ["C", 0.1667, 0.3333, 0.4054], ["C", 0.3333, 0.6667, 0.4054], ["C", 0.3333, 0.1667, 0.4054], ["C", 0.5, 0.5, 0.4054], ["C", 0.6667, 0.8333, 0.4054], ["C", 0.5, 1.0, 0.4054], ["C", 0.6667, 0.3333, 0.4054], ["C", 0.8333, 0.6667, 0.4054], ["C", 0.8333, 0.1667, 0.4054], ["Si", 1.0, 0.5, 0.3655], ["Si", 0.1667, 0.8333, 0.3655], ["Si", 0.0, 0.0, 0.3655], ["Si", 0.1667, 0.3333, 0.3655], ["Si", 0.3333, 0.6667, 0.3655], ["Si", 0.3333, 0.1667, 0.3655], ["Si", 0.5, 0.5, 0.3655], ["Si", 0.6667, 0.8333, 0.3655], ["Si", 0.5, 1.0, 0.3655], ["Si", 0.6667, 0.3333, 0.3655], ["Si", 0.8333, 0.6667, 0.3655], ["Si", 0.8333, 0.1667, 0.3655], ["C", 0.1667, 0.6667, 0.3522], ["C", 0.3333, 0.0, 0.3522], ["C", 0.1667, 0.1667, 0.3522], ["C", 0.3333, 0.5, 0.3522], ["C", 0.5, 0.8333, 0.3522], ["C", 0.5, 0.3333, 0.3522], ["C", 0.6667, 0.6667, 0.3522], ["C", 0.8333, 0.0, 0.3522], ["C", 0.6667, 0.1667, 0.3522], ["C", 0.8333, 0.5, 0.3522], ["C", 0.0, 0.8333, 0.3522], ["C", 0.0, 0.3333, 0.3522], ["H", 0.1667, 0.6667, 0.3296], ["H", 0.3333, 0.0, 0.3296], ["H", 0.1667, 0.1667, 0.3296], ["H", 0.3333, 0.5, 0.3296], ["H", 0.5, 0.8333, 0.3296], ["H", 0.5, 0.3333, 0.3296], ["H", 0.6667, 0.6667, 0.3296], ["H", 0.8333, 0.0, 0.3296], ["H", 0.6667, 0.1667, 0.3296], ["H", 0.8333, 0.5, 0.3296], ["H", 0.0, 0.8333, 0.3296], ["H", 0.0, 0.3333, 0.3296], ["Si", 0.006, 0.5065, 0.9998], ["Si", 0.1676, 0.8372, 0.9991], ["Si", 0.0083, 0.0115, 0.9993], ["Si", 0.1712, 0.3348, 0.9994], ["Si", 0.3317, 0.6703, 0.0002], ["Si", 0.3369, 0.1731, 0.001], ["Si", 0.5022, 0.5124, 0.0003], ["Si", 0.6753, 0.8366, 0.0018], ["Si", 0.5033, 0.9982, 0.9992], ["Si", 0.6729, 0.3491, 0.9965], ["Si", 0.8342, 0.6664, 0.9984], ["Si", 0.8353, 0.1748, 0.9985], ["C", 0.1687, 0.6728, 0.0146], ["C", 0.3381, 0.0042, 0.0125], ["C", 0.1708, 0.1689, 0.0155], ["C", 0.3334, 0.5038, 0.0137], ["C", 0.5045, 0.8346, 0.0138], ["C", 0.5047, 0.3425, 0.0122], ["C", 0.6713, 0.6695, 0.0147], ["C", 0.8386, 0.0086, 0.0127], ["C", 0.6671, 0.1738, 0.0111], ["C", 0.8375, 0.504, 0.0133], ["C", 0.9995, 0.8382, 0.0118], ["C", 0.0028, 0.3361, 0.0128], ["Si", 0.1667, 0.6676, 0.0532], ["Si", 0.334, 0.0004, 0.0525], ["Si", 0.1671, 0.1671, 0.0537], ["Si", 0.3326, 0.5, 0.053], ["Si", 0.5004, 0.8333, 0.0531], ["Si", 0.5014, 0.3353, 0.0523], ["Si", 0.6675, 0.6666, 0.0534], ["Si", 0.8348, 0.0021, 0.0527], ["Si", 0.6668, 0.1687, 0.0518], ["Si", 0.8338, 0.5005, 0.0525], ["Si", 0.9996, 0.834, 0.0521], ["Si", 0.0008, 0.3336, 0.0525], ["C", 0.1667, 0.5, 0.0663], ["C", 0.3333, 0.8333, 0.0663], ["C", 0.1667, 1.0, 0.0663], ["C", 0.3333, 0.3333, 0.0663], ["C", 0.5, 0.6667, 0.0663], ["C", 0.5, 0.1667, 0.0663], ["C", 0.6667, 0.5, 0.0663], ["C", 0.8333, 0.8333, 0.0663], ["C", 0.6667, 1.0, 0.0663], ["C", 0.8333, 0.3333, 0.0663], ["C", 0.0, 0.6667, 0.0663], ["C", 0.0, 0.1667, 0.0663], ["Si", 0.1667, 0.5, 0.1062], ["Si", 0.3333, 0.8333, 0.1062], ["Si", 0.1667, 1.0, 0.1062], ["Si", 0.3333, 0.3333, 0.1062], ["Si", 0.5, 0.6667, 0.1062], ["Si", 0.5, 0.1667, 0.1062], ["Si", 0.6667, 0.5, 0.1062], ["Si", 0.8333, 0.8333, 0.1062], ["Si", 0.6667, 1.0, 0.1062], ["Si", 0.8333, 0.3333, 0.1062], ["Si", 0.0, 0.6667, 0.1062], ["Si", 0.0, 0.1667, 0.1062], ["C", 0.1667, 0.6667, 0.1195], ["C", 0.3333, 0.0, 0.1195], ["C", 0.1667, 0.1667, 0.1195], ["C", 0.3333, 0.5, 0.1195], ["C", 0.5, 0.8333, 0.1195], ["C", 0.5, 0.3333, 0.1195], ["C", 0.6667, 0.6667, 0.1195], ["C", 0.8333, 0.0, 0.1195], ["C", 0.6667, 0.1667, 0.1195], ["C", 0.8333, 0.5, 0.1195], ["C", 0.0, 0.8333, 0.1195], ["C", 0.0, 0.3333, 0.1195], ["Si", 0.1667, 0.6667, 0.1593], ["Si", 0.3333, 0.0, 0.1593], ["Si", 0.1667, 0.1667, 0.1593], ["Si", 0.3333, 0.5, 0.1593], ["Si", 0.5, 0.8333, 0.1593], ["Si", 0.5, 0.3333, 0.1593], ["Si", 0.6667, 0.6667, 0.1593], ["Si", 0.8333, 0.0, 0.1593], ["Si", 0.6667, 0.1667, 0.1593], ["Si", 0.8333, 0.5, 0.1593], ["Si", 0.0, 0.8333, 0.1593], ["Si", 0.0, 0.3333, 0.1593], ["C", 1.0, 0.5, 0.1724], ["C", 0.1667, 0.8333, 0.1724], ["C", 0.0, 0.0, 0.1724], ["C", 0.1667, 0.3333, 0.1724], ["C", 0.3333, 0.6667, 0.1724], ["C", 0.3333, 0.1667, 0.1724], ["C", 0.5, 0.5, 0.1724], ["C", 0.6667, 0.8333, 0.1724], ["C", 0.5, 1.0, 0.1724], ["C", 0.6667, 0.3333, 0.1724], ["C", 0.8333, 0.6667, 0.1724], ["C", 0.8333, 0.1667, 0.1724], ["Si", 1.0, 0.5, 0.2124], ["Si", 0.1667, 0.8333, 0.2124], ["Si", 0.0, 0.0, 0.2124], ["Si", 0.1667, 0.3333, 0.2124], ["Si", 0.3333, 0.6667, 0.2124], ["Si", 0.3333, 0.1667, 0.2124], ["Si", 0.5, 0.5, 0.2124], ["Si", 0.6667, 0.8333, 0.2124], ["Si", 0.5, 1.0, 0.2124], ["Si", 0.6667, 0.3333, 0.2124], ["Si", 0.8333, 0.6667, 0.2124], ["Si", 0.8333, 0.1667, 0.2124], ["C", 0.1667, 0.6667, 0.2257], ["C", 0.3333, 0.0, 0.2257], ["C", 0.1667, 0.1667, 0.2257], ["C", 0.3333, 0.5, 0.2257], ["C", 0.5, 0.8333, 0.2257], ["C", 0.5, 0.3333, 0.2257], ["C", 0.6667, 0.6667, 0.2257], ["C", 0.8333, 0.0, 0.2257], ["C", 0.6667, 0.1667, 0.2257], ["C", 0.8333, 0.5, 0.2257], ["C", 0.0, 0.8333, 0.2257], ["C", 0.0, 0.3333, 0.2257], ["H", 0.1667, 0.6667, 0.2482], ["H", 0.3333, 0.0, 0.2482], ["H", 0.1667, 0.1667, 0.2482], ["H", 0.3333, 0.5, 0.2482], ["H", 0.5, 0.8333, 0.2482], ["H", 0.5, 0.3333, 0.2482], ["H", 0.6667, 0.6667, 0.2482], ["H", 0.8333, 0.0, 0.2482], ["H", 0.6667, 0.1667, 0.2482], ["H", 0.8333, 0.5, 0.2482], ["H", 0.0, 0.8333, 0.2482], ["H", 0.0, 0.3333, 0.2482], ["O", 0.134, 0.8056, 0.76], ["O", 0.6473, 0.8906, 0.8749], ["O", 0.364, 0.8712, 0.919], ["Si", 0.514, 0.281, 0.8913], ["O", 0.1687, 0.0568, 0.7418], ["O", 0.4583, 0.1718, 0.7496], ["O", 0.755, 0.2957, 0.6522], ["O", 0.0318, 0.0315, 0.6135], ["O", 0.6055, 0.7767, 0.7547], ["O", 0.231, 0.286, 0.9272], ["O", 0.5356, 0.7759, 0.9282], ["O", 0.3214, 0.1896, 0.9672], ["Si", 0.9898, 0.1547, 0.8866], ["O", 0.1042, 0.6415, 0.6738], ["O", 0.6487, 0.0714, 0.8349], ["O", 0.8318, 0.6876, 0.6116], ["O", 0.7377, 0.2644, 0.7401], ["O", 0.8144, 0.648, 0.9648], ["Si", 0.3287, 0.1993, 0.7405], ["O", 0.6659, 0.628, 0.9241], ["O", 0.3174, 0.656, 0.7558], ["Si", 0.8394, 0.7053, 0.6457], ["O", 0.7479, 0.5382, 0.6571], ["O", 0.8937, 0.5825, 0.919], ["O", 0.5878, 0.4908, 0.7812], ["O", 0.5382, 0.0854, 0.7039], ["O", 0.8328, 0.7585, 0.7991], ["Si", 0.7374, 0.5197, 0.9364], ["Si", 0.8736, 0.4282, 0.7382], ["Si", 0.4528, 0.6925, 0.7367], ["O", 0.3506, 0.247, 0.7075], ["O", 0.8337, 0.1851, 0.9645], ["O", 0.4125, 0.0808, 0.8178], ["O", 0.4372, 0.4638, 0.6715], ["Si", 0.5748, 0.129, 0.7362], ["Si", 0.187, 0.2167, 0.9581], ["O", 0.9756, 0.4674, 0.7655], ["Sc", 0.1494, 0.6443, 0.7749], ["O", 0.7914, 0.0123, 0.781], ["O", 0.2451, 0.5091, 0.6841], ["Sc", 0.5531, 0.6819, 0.8774], ["O", 0.1374, 0.312, 0.879], ["O", 0.0183, 0.0212, 0.8856], ["Si", 0.1335, 0.8061, 0.6747], ["O", 0.3166, 0.1641, 0.6104], ["Si", 0.0894, 0.9449, 0.8674], ["O", 0.5701, 0.2403, 0.8628], ["O", 0.4047, 0.1266, 0.9069], ["Si", 0.2838, 0.1246, 0.8191], ["O", 0.6551, 0.9738, 0.6606], ["Si", 0.4242, 0.6036, 0.6898], ["O", 0.8616, 0.3334, 0.9151], ["O", 0.4125, 0.3507, 0.8836], ["Si", 0.38, 0.2936, 0.6756], ["Si", 0.3845, 0.6697, 0.8143], ["O", 0.14, 0.0473, 0.8008], ["Si", 0.9489, 0.4908, 0.8998], ["O", 0.0398, 0.0571, 0.9655], ["Si", 0.0826, 0.4897, 0.684], ["O", 0.8155, 0.5427, 0.7363], ["O", 0.4864, 0.6935, 0.6581], ["Si", 0.2891, 0.3744, 0.8977], ["O", 0.5069, 0.9734, 0.9657], ["O", 0.6802, 0.382, 0.9628], ["O", 0.479, 0.4988, 0.6121], ["Sc", 0.7396, 0.6426, 0.7588], ["O", 0.6505, 0.3634, 0.6114], ["O", 0.0213, 0.3683, 0.658], ["Si", 0.6228, 0.914, 0.7749], ["Si", 0.6436, 0.8334, 0.6477], ["O", 0.3238, 0.3164, 0.7617], ["Sc", 0.1666, 0.6773, 0.9438], ["O", 0.9691, 0.8163, 0.8487], ["O", 0.6358, 0.3888, 0.9125], ["O", 0.3215, 0.6714, 0.9667], ["O", 0.2264, 0.0782, 0.8519], ["O", 0.1656, 0.8352, 0.9657], ["Si", 0.5139, 0.0911, 0.8441], ["O", 0.497, 0.0166, 0.6156], ["O", 0.6963, 0.8298, 0.9681], ["Si", 0.3357, 0.9646, 0.8946], ["O", 0.3485, 0.5436, 0.8968], ["Si", 0.8989, 0.3278, 0.6344], ["O", 0.9642, 0.47, 0.6131], ["O", 0.5572, 0.9973, 0.7572], ["O", 0.3993, 0.6544, 0.8486], ["O", 0.1762, 0.3153, 0.6119], ["O", 0.9785, 0.4344, 0.7109], ["Si", 0.7392, 0.0065, 0.8509], ["Sc", 0.9492, 0.9678, 0.7821], ["Si", 0.6622, 0.3754, 0.6453], ["O", 0.6822, 0.6625, 0.8504], ["O", 0.3045, 0.6422, 0.612], ["O", 0.8208, 0.9386, 0.8325], ["O", 0.0175, 0.5125, 0.9664], ["Sc", 0.5062, 0.0334, 0.6638], ["O", 0.0079, 0.7954, 0.6533], ["Sc", 0.1829, 0.5492, 0.8652], ["O", 0.656, 0.0636, 0.9216], ["Si", 0.0803, 0.8796, 0.7375], ["O", 0.5069, 0.269, 0.6608], ["O", 0.3696, 0.2984, 0.8156], ["Si", 0.52, 0.9194, 0.9342], ["Si", 0.8166, 0.7802, 0.8326], ["O", 0.8728, 0.151, 0.8652], ["O", 0.4455, 0.7563, 0.7059], ["O", 0.226, 0.2082, 0.6574], ["Si", 0.8194, 0.1849, 0.9303], ["O", 0.4699, 0.5614, 0.721], ["O", 0.9685, 0.4858, 0.8663], ["Si", 0.6009, 0.6927, 0.9468], ["O", 0.8569, 0.1894, 0.6139], ["O", 0.0906, 0.839, 0.7054], ["Sc", 0.3349, 0.512, 0.6361], ["O", 0.1257, 0.5766, 0.9062], ["O", 0.9176, 0.8472, 0.7467], ["Si", 0.4202, 0.4112, 0.7889], ["O", 0.3794, 0.5311, 0.7994], ["O", 0.2204, 0.6458, 0.8158], ["O", 0.5156, 0.8239, 0.802], ["O", 0.9374, 0.1445, 0.919], ["O", 0.7651, 0.7931, 0.6579], ["O", 0.1619, 0.882, 0.89], ["O", 0.4153, 0.9594, 0.8663], ["Si", 0.1822, 0.1704, 0.6248], ["O", 0.6521, 0.8308, 0.6132], ["O", 0.2921, 0.9225, 0.6653], ["O", 0.5024, 0.5491, 0.9668]]}, "structure_after_r2scan": {"lattice_angstrom": [[9.228, 5.328, 0.0], [-9.228, 5.328, 0.0], [0.0, 0.0, 47.423]], "sites_fractional": [["Si", 0.99, 0.4919, 0.5788], ["Si", 0.1652, 0.8326, 0.5715], ["Si", 0.0008, 0.0028, 0.5783], ["Si", 0.1672, 0.3304, 0.5762], ["Si", 0.3294, 0.6627, 0.5787], ["Si", 0.3315, 0.1654, 0.5758], ["Si", 0.4952, 0.4978, 0.578], ["Si", 0.6599, 0.8289, 0.5792], ["Si", 0.4998, 0.0001, 0.5819], ["Si", 0.6607, 0.3343, 0.5777], ["Si", 0.8277, 0.6651, 0.5778], ["Si", 0.8333, 0.1669, 0.5789], ["C", 0.16, 0.6622, 0.5658], ["C", 0.3335, 0.9985, 0.5647], ["C", 0.1643, 0.1643, 0.5629], ["C", 0.3301, 0.4984, 0.5638], ["C", 0.4958, 0.8324, 0.5658], ["C", 0.4962, 0.3317, 0.5637], ["C", 0.6632, 0.6653, 0.5646], ["C", 0.8308, 0.9978, 0.5663], ["C", 0.6659, 0.1672, 0.5661], ["C", 0.8301, 0.4998, 0.5647], ["C", 0.9976, 0.8337, 0.5652], ["C", 0.9999, 0.3321, 0.5647], ["Si", 0.1654, 0.6652, 0.5246], ["Si", 0.3344, 0.9999, 0.5244], ["Si", 0.1661, 0.1667, 0.5241], ["Si", 0.3333, 0.4999, 0.5247], ["Si", 0.4996, 0.8333, 0.5258], ["Si", 0.4994, 0.3335, 0.5246], ["Si", 0.6653, 0.6659, 0.5251], ["Si", 0.8327, 0.9998, 0.5256], ["Si", 0.6665, 0.1663, 0.5258], ["Si", 0.8323, 0.4995, 0.525], ["Si", 0.9993, 0.8337, 0.5243], ["Si", 0.9998, 0.3331, 0.5249], ["C", 0.1667, 0.5, 0.5116], ["C", 0.3333, 0.8333, 0.5116], ["C", 0.1667, 1.0, 0.5116], ["C", 0.3333, 0.3333, 0.5116], ["C", 0.5, 0.6667, 0.5116], ["C", 0.5, 0.1667, 0.5116], ["C", 0.6667, 0.5, 0.5116], ["C", 0.8333, 0.8333, 0.5116], ["C", 0.6667, 1.0, 0.5116], ["C", 0.8333, 0.3333, 0.5116], ["C", 0.0, 0.6667, 0.5116], ["C", 0.0, 0.1667, 0.5116], ["Si", 0.1667, 0.5, 0.4717], ["Si", 0.3333, 0.8333, 0.4717], ["Si", 0.1667, 1.0, 0.4717], ["Si", 0.3333, 0.3333, 0.4717], ["Si", 0.5, 0.6667, 0.4717], ["Si", 0.5, 0.1667, 0.4717], ["Si", 0.6667, 0.5, 0.4717], ["Si", 0.8333, 0.8333, 0.4717], ["Si", 0.6667, 1.0, 0.4717], ["Si", 0.8333, 0.3333, 0.4717], ["Si", 0.0, 0.6667, 0.4717], ["Si", 0.0, 0.1667, 0.4717], ["C", 0.1667, 0.6667, 0.4584], ["C", 0.3333, 0.0, 0.4584], ["C", 0.1667, 0.1667, 0.4584], ["C", 0.3333, 0.5, 0.4584], ["C", 0.5, 0.8333, 0.4584], ["C", 0.5, 0.3333, 0.4584], ["C", 0.6667, 0.6667, 0.4584], ["C", 0.8333, 0.0, 0.4584], ["C", 0.6667, 0.1667, 0.4584], ["C", 0.8333, 0.5, 0.4584], ["C", 0.0, 0.8333, 0.4584], ["C", 0.0, 0.3333, 0.4584], ["Si", 0.1667, 0.6667, 0.4186], ["Si", 0.3333, 0.0, 0.4186], ["Si", 0.1667, 0.1667, 0.4186], ["Si", 0.3333, 0.5, 0.4186], ["Si", 0.5, 0.8333, 0.4186], ["Si", 0.5, 0.3333, 0.4186], ["Si", 0.6667, 0.6667, 0.4186], ["Si", 0.8333, 0.0, 0.4186], ["Si", 0.6667, 0.1667, 0.4186], ["Si", 0.8333, 0.5, 0.4186], ["Si", 0.0, 0.8333, 0.4186], ["Si", 0.0, 0.3333, 0.4186], ["C", 1.0, 0.5, 0.4054], ["C", 0.1667, 0.8333, 0.4054], ["C", 0.0, 0.0, 0.4054], ["C", 0.1667, 0.3333, 0.4054], ["C", 0.3333, 0.6667, 0.4054], ["C", 0.3333, 0.1667, 0.4054], ["C", 0.5, 0.5, 0.4054], ["C", 0.6667, 0.8333, 0.4054], ["C", 0.5, 1.0, 0.4054], ["C", 0.6667, 0.3333, 0.4054], ["C", 0.8333, 0.6667, 0.4054], ["C", 0.8333, 0.1667, 0.4054], ["Si", 1.0, 0.5, 0.3655], ["Si", 0.1667, 0.8333, 0.3655], ["Si", 0.0, 0.0, 0.3655], ["Si", 0.1667, 0.3333, 0.3655], ["Si", 0.3333, 0.6667, 0.3655], ["Si", 0.3333, 0.1667, 0.3655], ["Si", 0.5, 0.5, 0.3655], ["Si", 0.6667, 0.8333, 0.3655], ["Si", 0.5, 1.0, 0.3655], ["Si", 0.6667, 0.3333, 0.3655], ["Si", 0.8333, 0.6667, 0.3655], ["Si", 0.8333, 0.1667, 0.3655], ["C", 0.1667, 0.6667, 0.3522], ["C", 0.3333, 0.0, 0.3522], ["C", 0.1667, 0.1667, 0.3522], ["C", 0.3333, 0.5, 0.3522], ["C", 0.5, 0.8333, 0.3522], ["C", 0.5, 0.3333, 0.3522], ["C", 0.6667, 0.6667, 0.3522], ["C", 0.8333, 0.0, 0.3522], ["C", 0.6667, 0.1667, 0.3522], ["C", 0.8333, 0.5, 0.3522], ["C", 0.0, 0.8333, 0.3522], ["C", 0.0, 0.3333, 0.3522], ["H", 0.1667, 0.6667, 0.3296], ["H", 0.3333, 0.0, 0.3296], ["H", 0.1667, 0.1667, 0.3296], ["H", 0.3333, 0.5, 0.3296], ["H", 0.5, 0.8333, 0.3296], ["H", 0.5, 0.3333, 0.3296], ["H", 0.6667, 0.6667, 0.3296], ["H", 0.8333, 0.0, 0.3296], ["H", 0.6667, 0.1667, 0.3296], ["H", 0.8333, 0.5, 0.3296], ["H", 0.0, 0.8333, 0.3296], ["H", 0.0, 0.3333, 0.3296], ["Si", 0.0055, 0.5035, 0.9994], ["Si", 0.1688, 0.8355, 0.9985], ["Si", 0.0073, 0.0071, 0.9994], ["Si", 0.1715, 0.3315, 0.9994], ["Si", 0.3332, 0.6678, 0.9999], ["Si", 0.3383, 0.1697, 0.0011], ["Si", 0.5021, 0.5081, 0.0003], ["Si", 0.6753, 0.8333, 0.0013], ["Si", 0.504, 0.995, 0.9988], ["Si", 0.6724, 0.3447, 0.9964], ["Si", 0.8341, 0.6631, 0.9978], ["Si", 0.8352, 0.1707, 0.998], ["C", 0.1677, 0.6688, 0.0143], ["C", 0.338, 0.0003, 0.0123], ["C", 0.1702, 0.1644, 0.0155], ["C", 0.3329, 0.5001, 0.0135], ["C", 0.5042, 0.831, 0.0136], ["C", 0.5043, 0.3387, 0.0122], ["C", 0.6706, 0.6657, 0.0144], ["C", 0.8374, 0.0045, 0.0126], ["C", 0.6669, 0.1698, 0.0108], ["C", 0.8362, 0.4997, 0.0132], ["C", 0.9983, 0.8333, 0.0116], ["C", 0.0022, 0.3315, 0.0124], ["Si", 0.1671, 0.6676, 0.0531], ["Si", 0.3344, 0.0001, 0.0524], ["Si", 0.1672, 0.1672, 0.0538], ["Si", 0.333, 0.5, 0.053], ["Si", 0.5008, 0.8329, 0.0529], ["Si", 0.5019, 0.3351, 0.0524], ["Si", 0.6679, 0.6665, 0.0533], ["Si", 0.8348, 0.0017, 0.0526], ["Si", 0.667, 0.1683, 0.0517], ["Si", 0.834, 0.5004, 0.0525], ["Si", 0.9997, 0.8335, 0.0521], ["Si", 0.0008, 0.3335, 0.0524], ["C", 0.1667, 0.5, 0.0663], ["C", 0.3333, 0.8333, 0.0663], ["C", 0.1667, 1.0, 0.0663], ["C", 0.3333, 0.3333, 0.0663], ["C", 0.5, 0.6667, 0.0663], ["C", 0.5, 0.1667, 0.0663], ["C", 0.6667, 0.5, 0.0663], ["C", 0.8333, 0.8333, 0.0663], ["C", 0.6667, 1.0, 0.0663], ["C", 0.8333, 0.3333, 0.0663], ["C", 0.0, 0.6667, 0.0663], ["C", 0.0, 0.1667, 0.0663], ["Si", 0.1667, 0.5, 0.1062], ["Si", 0.3333, 0.8333, 0.1062], ["Si", 0.1667, 1.0, 0.1062], ["Si", 0.3333, 0.3333, 0.1062], ["Si", 0.5, 0.6667, 0.1062], ["Si", 0.5, 0.1667, 0.1062], ["Si", 0.6667, 0.5, 0.1062], ["Si", 0.8333, 0.8333, 0.1062], ["Si", 0.6667, 1.0, 0.1062], ["Si", 0.8333, 0.3333, 0.1062], ["Si", 0.0, 0.6667, 0.1062], ["Si", 0.0, 0.1667, 0.1062], ["C", 0.1667, 0.6667, 0.1195], ["C", 0.3333, 0.0, 0.1195], ["C", 0.1667, 0.1667, 0.1195], ["C", 0.3333, 0.5, 0.1195], ["C", 0.5, 0.8333, 0.1195], ["C", 0.5, 0.3333, 0.1195], ["C", 0.6667, 0.6667, 0.1195], ["C", 0.8333, 0.0, 0.1195], ["C", 0.6667, 0.1667, 0.1195], ["C", 0.8333, 0.5, 0.1195], ["C", 0.0, 0.8333, 0.1195], ["C", 0.0, 0.3333, 0.1195], ["Si", 0.1667, 0.6667, 0.1593], ["Si", 0.3333, 0.0, 0.1593], ["Si", 0.1667, 0.1667, 0.1593], ["Si", 0.3333, 0.5, 0.1593], ["Si", 0.5, 0.8333, 0.1593], ["Si", 0.5, 0.3333, 0.1593], ["Si", 0.6667, 0.6667, 0.1593], ["Si", 0.8333, 0.0, 0.1593], ["Si", 0.6667, 0.1667, 0.1593], ["Si", 0.8333, 0.5, 0.1593], ["Si", 0.0, 0.8333, 0.1593], ["Si", 0.0, 0.3333, 0.1593], ["C", 1.0, 0.5, 0.1724], ["C", 0.1667, 0.8333, 0.1724], ["C", 0.0, 0.0, 0.1724], ["C", 0.1667, 0.3333, 0.1724], ["C", 0.3333, 0.6667, 0.1724], ["C", 0.3333, 0.1667, 0.1724], ["C", 0.5, 0.5, 0.1724], ["C", 0.6667, 0.8333, 0.1724], ["C", 0.5, 1.0, 0.1724], ["C", 0.6667, 0.3333, 0.1724], ["C", 0.8333, 0.6667, 0.1724], ["C", 0.8333, 0.1667, 0.1724], ["Si", 1.0, 0.5, 0.2124], ["Si", 0.1667, 0.8333, 0.2124], ["Si", 0.0, 0.0, 0.2124], ["Si", 0.1667, 0.3333, 0.2124], ["Si", 0.3333, 0.6667, 0.2124], ["Si", 0.3333, 0.1667, 0.2124], ["Si", 0.5, 0.5, 0.2124], ["Si", 0.6667, 0.8333, 0.2124], ["Si", 0.5, 1.0, 0.2124], ["Si", 0.6667, 0.3333, 0.2124], ["Si", 0.8333, 0.6667, 0.2124], ["Si", 0.8333, 0.1667, 0.2124], ["C", 0.1667, 0.6667, 0.2257], ["C", 0.3333, 0.0, 0.2257], ["C", 0.1667, 0.1667, 0.2257], ["C", 0.3333, 0.5, 0.2257], ["C", 0.5, 0.8333, 0.2257], ["C", 0.5, 0.3333, 0.2257], ["C", 0.6667, 0.6667, 0.2257], ["C", 0.8333, 0.0, 0.2257], ["C", 0.6667, 0.1667, 0.2257], ["C", 0.8333, 0.5, 0.2257], ["C", 0.0, 0.8333, 0.2257], ["C", 0.0, 0.3333, 0.2257], ["H", 0.1667, 0.6667, 0.2482], ["H", 0.3333, 0.0, 0.2482], ["H", 0.1667, 0.1667, 0.2482], ["H", 0.3333, 0.5, 0.2482], ["H", 0.5, 0.8333, 0.2482], ["H", 0.5, 0.3333, 0.2482], ["H", 0.6667, 0.6667, 0.2482], ["H", 0.8333, 0.0, 0.2482], ["H", 0.6667, 0.1667, 0.2482], ["H", 0.8333, 0.5, 0.2482], ["H", 0.0, 0.8333, 0.2482], ["H", 0.0, 0.3333, 0.2482], ["O", 0.1383, 0.7744, 0.7583], ["O", 0.6509, 0.8648, 0.8745], ["O", 0.3623, 0.8531, 0.9195], ["Si", 0.5131, 0.2621, 0.8911], ["O", 0.1778, 0.0305, 0.7402], ["O", 0.4645, 0.1493, 0.7488], ["O", 0.758, 0.2904, 0.652], ["O", 0.0299, 0.0244, 0.6129], ["O", 0.6076, 0.7452, 0.755], ["O", 0.2259, 0.2665, 0.9268], ["O", 0.5337, 0.7603, 0.928], ["O", 0.3221, 0.1832, 0.9672], ["Si", 0.9887, 0.1345, 0.8861], ["O", 0.0969, 0.6185, 0.6726], ["O", 0.6454, 0.0426, 0.8349], ["O", 0.8318, 0.6807, 0.6113], ["O", 0.7413, 0.2322, 0.7382], ["O", 0.8123, 0.6407, 0.9641], ["Si", 0.3335, 0.1759, 0.74], ["O", 0.6634, 0.614, 0.9234], ["O", 0.3166, 0.6231, 0.7545], ["Si", 0.8389, 0.695, 0.6454], ["O", 0.7412, 0.5278, 0.6565], ["O", 0.8919, 0.5677, 0.9183], ["O", 0.587, 0.4594, 0.7808], ["O", 0.5357, 0.0622, 0.703], ["O", 0.8311, 0.7255, 0.8004], ["Si", 0.7355, 0.5058, 0.9358], ["Si", 0.8749, 0.3977, 0.7378], ["Si", 0.4567, 0.6627, 0.7367], ["O", 0.3549, 0.2279, 0.707], ["O", 0.8328, 0.175, 0.9638], ["O", 0.4131, 0.0548, 0.8181], ["O", 0.4339, 0.4448, 0.6702], ["Si", 0.5752, 0.0997, 0.7356], ["Si", 0.1865, 0.2071, 0.9583], ["O", 0.9754, 0.4357, 0.7653], ["Sc", 0.1528, 0.6154, 0.7745], ["O", 0.7911, 0.9869, 0.78], ["O", 0.2478, 0.4971, 0.6833], ["Sc", 0.5541, 0.6567, 0.8784], ["O", 0.1371, 0.2917, 0.8785], ["O", 0.0166, 0.0003, 0.8856], ["Si", 0.128, 0.7836, 0.6747], ["O", 0.3145, 0.1579, 0.61], ["Si", 0.0876, 0.9219, 0.8682], ["O", 0.5691, 0.2182, 0.8627], ["O", 0.404, 0.1087, 0.9068], ["Si", 0.283, 0.0957, 0.8192], ["O", 0.6517, 0.9631, 0.6592], ["Si", 0.4271, 0.584, 0.6895], ["O", 0.8553, 0.3154, 0.9141], ["O", 0.4092, 0.3291, 0.8828], ["Si", 0.3773, 0.2756, 0.6753], ["Si", 0.3874, 0.6437, 0.8146], ["O", 0.1436, 0.0172, 0.7995], ["Si", 0.9493, 0.4746, 0.9001], ["O", 0.038, 0.0506, 0.9656], ["Si", 0.0833, 0.4709, 0.6835], ["O", 0.8138, 0.5101, 0.7366], ["O", 0.4912, 0.6789, 0.658], ["Si", 0.2877, 0.3536, 0.8976], ["O", 0.5079, 0.9671, 0.9653], ["O", 0.6792, 0.3738, 0.9624], ["O", 0.4789, 0.4927, 0.6116], ["Sc", 0.7459, 0.6158, 0.761], ["O", 0.6487, 0.3538, 0.6112], ["O", 0.0232, 0.3528, 0.657], ["Si", 0.623, 0.8851, 0.7746], ["Si", 0.6442, 0.8224, 0.6474], ["O", 0.3265, 0.2912, 0.7612], ["Sc", 0.1652, 0.6704, 0.9436], ["O", 0.9686, 0.7911, 0.8495], ["O", 0.6338, 0.3744, 0.9118], ["O", 0.3218, 0.6669, 0.9663], ["O", 0.2222, 0.0516, 0.8516], ["O", 0.1644, 0.8301, 0.9651], ["Si", 0.5141, 0.0672, 0.8447], ["O", 0.495, 0.0108, 0.615], ["O", 0.6965, 0.8229, 0.9675], ["Si", 0.3351, 0.9459, 0.8952], ["O", 0.3465, 0.5228, 0.8973], ["Si", 0.9003, 0.3203, 0.634], ["O", 0.9638, 0.4633, 0.6129], ["O", 0.5568, 0.965, 0.7555], ["O", 0.4001, 0.6272, 0.8486], ["O", 0.177, 0.3084, 0.6118], ["O", 0.9803, 0.4112, 0.7104], ["Si", 0.7393, 0.9799, 0.8505], ["Sc", 0.9446, 0.9382, 0.7851], ["Si", 0.6604, 0.3644, 0.645], ["O", 0.6794, 0.632, 0.8513], ["O", 0.3044, 0.6368, 0.6119], ["O", 0.818, 0.9083, 0.8314], ["O", 0.0141, 0.5064, 0.966], ["Sc", 0.5009, 0.0186, 0.6621], ["O", 0.0075, 0.7786, 0.6527], ["Sc", 0.1874, 0.529, 0.8675], ["O", 0.6536, 0.0452, 0.9208], ["Si", 0.0827, 0.8548, 0.7379], ["O", 0.5041, 0.252, 0.6598], ["O", 0.3665, 0.2698, 0.8153], ["Si", 0.5191, 0.9038, 0.9347], ["Si", 0.8144, 0.7496, 0.8339], ["O", 0.8758, 0.1268, 0.8632], ["O", 0.4554, 0.736, 0.7064], ["O", 0.2221, 0.1894, 0.6575], ["Si", 0.8161, 0.1683, 0.9297], ["O", 0.469, 0.5326, 0.7199], ["O", 0.9765, 0.4736, 0.8666], ["Si", 0.6037, 0.6823, 0.9468], ["O", 0.8551, 0.1829, 0.6132], ["O", 0.0812, 0.8106, 0.7053], ["Sc", 0.3345, 0.5046, 0.6354], ["O", 0.124, 0.5541, 0.908], ["O", 0.9229, 0.8222, 0.7489], ["Si", 0.4195, 0.3826, 0.7891], ["O", 0.3831, 0.5065, 0.7988], ["O", 0.2269, 0.6261, 0.8141], ["O", 0.518, 0.7967, 0.8016], ["O", 0.9334, 0.1279, 0.918], ["O", 0.7705, 0.7888, 0.6572], ["O", 0.161, 0.8614, 0.8909], ["O", 0.4131, 0.9368, 0.8669], ["Si", 0.1796, 0.1613, 0.6248], ["O", 0.6506, 0.8217, 0.6129], ["O", 0.2873, 0.8999, 0.6649], ["O", 0.5019, 0.5398, 0.9664]]}, "definitions": "The barrier for holes is the channel's valence edge less the insulator's, and that for electrons is the insulator's conduction edge less the channel's. By our own rule, the glass's valence edge passes over one filled level for every 20 anions, which in oxides usually puts it 0.2 to 0.7 eV under the highest, and with nitrogen can put it further. Its conduction edge passes over up to as many empty levels that are spread over fewer than ten atoms.", "run_times": ["r²SCAN and HSE06 on the channel's crystal (8 atoms): 8 s on 16 vCPUs (Intel Xeon).", "melt, quench and vibrations of the glass with PET-MAD, 6 runs (116 atoms): 1,742 to 3,213 s each on 4 vCPUs (AMD EPYC, Intel Xeon).", "r²SCAN relaxation of the glass in the DFT code, 6 runs (116 atoms): 104 to 599 s each on 16 vCPUs (AMD EPYC, Intel Xeon).", "levels of the glass in the DFT code, once with HSE06 and twice with dielectric-dependent PBE0, 6 runs (116 atoms): 260 to 508 s each on 16 vCPUs (AMD EPYC, Intel Xeon).", "melt and quench of the insulator on the channel with PET-MAD, 10 runs (296 atoms): 792 to 1,860 s each on 16 vCPUs (AMD EPYC, Intel Xeon).", "r²SCAN relaxation of the stack in the DFT code, 10 runs (392 atoms): 234 to 524 s each on 16 vCPUs (AMD EPYC, Intel Xeon)."]}